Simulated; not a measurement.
{"formula": "ZrRhPd", "space_group": "Cmmm", "property": "plasma frequency and Fermi velocity", "method": {"name": "r²SCAN", "program": "The DFT code and BoltzTraP2 26.3.1", "known_error": "In our tests on 28 metals, its plasma frequencies missed the measured ones by 13% in the median and were mostly too high, most of all in the magnets Fe and FeSn, at 1.7 and 2.6 times the measured."}, "notes": ["BoltzTraP2 interpolated the bands from 364 irreducible k-points. The sums over the Fermi surface are at 300 K, without spin–orbit coupling. The plasma frequency is Drude's, unscreened. All electrons are taken to have one mean free path λ, which isn't calculated. Correlations that make electrons heavier are left out."], "structure": {"cell": {"a": 4.01, "b": 12.913, "c": 3.782}, "sites": [["Zr", "4i", 0, 0.3449, 0], ["Rh", "4j", 0, 0.1665, 0.5], ["Pd", "2a", 0, 0, 0], ["Pd", "2c", 0.5, 0, 0.5]], "relaxed_in": "r²SCAN", "starting_structure": "a calculated one from the Alexandria database"}, "values": {"plasma_frequency_eV": 3.83, "rms_fermi_velocity_1e5_m_per_s": 5.98, "resistivity_times_mean_free_path_1e-16_ohm_m2": 21.1, "lowest_plasma_frequency_eV": 3.34, "highest_plasma_frequency_eV": 4.07, "resistivity_times_mean_free_path_along_best_axis_1e-16_ohm_m2": 18.3, "resistivity_times_mean_free_path_along_worst_axis_1e-16_ohm_m2": 27.3}, "ground_state": {"method": "r²SCAN", "program": "dft", "energy_above_hull_meV_per_atom": 27, "magnetic_order": "none"}, "notes_on_the_results": {"notes": ["The plasma frequency is 4.07 eV along c, 4.04 along a and 3.34 along b, with a root mean square of 3.83. On their own k-mesh, these sums have 0.26 states per eV and atom at the Fermi level.", "The resistivity times λ is 18.3 × 10⁻¹⁶ Ω m² along c, 19.8 along a and 27.3 along b, with a harmonic mean of 21.1."]}, "run_times": {"this_property": ["r²SCAN single point with band energies, 2 runs (6 atoms, 448 k-points): 18 s (bands at 138 k-points) and 33 s (bands at 320 k-points) on 4 vCPUs (AMD EPYC).", "r²SCAN single point with band energies (6 atoms, 448 k-points, bands at 364 k-points): 9 s on 16 vCPUs (AMD EPYC).", "BoltzTraP2, band interpolation and Boltzmann transport, 2 runs (6 atoms, 4 bands): 11 s (138 irreducible k-points) and 11 s (364 irreducible k-points) on 4 vCPUs (AMD EPYC).", "Together these used 7.3 vCPU-minutes."]}}